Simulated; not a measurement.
{"formula": "La2Pd4Zn3In", "space_group": "P-4m2", "property": "electric field gradients and quadrupole couplings", "method": {"name": "r²SCAN", "program": "our DFT code", "known_error": "In our tests on 74 crystals, 83 quadrupole couplings of various elements lay typically 10% from the measured ones, and within 25% four times in five, though small ones can be far off."}, "notes": ["The gradients are for atoms at rest. Vzz is the tensor's principal value of largest size. A coupling is the size of eQVzz/h, for the isotope's tabulated quadrupole moment Q (Stone, IAEA, INDC(NDS)-0833, 2021). A site's number counts its element's sites in the structure's order.", "Spin–orbit coupling is left out, which can move the gradients at and beside In. In our tests it moved some heavy elements' by next to nothing, and Bi's in Bi₂Se₃ by over half."], "caution": "Some of these results are doubtful; see the notes after them.", "structure": {"cell": {"a": 4.281, "c": 10.958}, "sites": [["La", "2g", 0, 0.5, 0.2402], ["Pd", "1a", 0, 0, 0], ["Pd", "1b", 0.5, 0.5, 0], ["Pd", "2g", 0, 0.5, 0.6484], ["Zn", "1c", 0.5, 0.5, 0.5], ["Zn", "2g", 0, 0.5, 0.8774], ["In", "1d", 0, 0, 0.5]], "relaxed_in": "r²SCAN", "starting_structure": "a calculated one from the Alexandria database"}, "values": {"sites": {"La": {"Vzz_1e21_V_per_m2": 3.03, "asymmetry": 0.5, "isotope": "139La", "quadrupole_coupling_size_MHz": 15.1, "highest_NQR_line_MHz": 3.15}, "Pd1": {"Vzz_1e21_V_per_m2": 7.84, "asymmetry": 0.0, "isotope": "105Pd", "quadrupole_coupling_size_MHz": 125, "highest_NQR_line_MHz": 37.5}, "Pd2": {"Vzz_1e21_V_per_m2": 6.89, "asymmetry": 0.0, "isotope": "105Pd", "quadrupole_coupling_size_MHz": 110, "highest_NQR_line_MHz": 33.0}, "Pd3": {"Vzz_1e21_V_per_m2": -5.41, "asymmetry": 0.69, "isotope": "105Pd", "quadrupole_coupling_size_MHz": 86.3, "highest_NQR_line_MHz": 24.0}, "Zn1": {"Vzz_1e21_V_per_m2": -0.75, "asymmetry": 0.0, "isotope": "67Zn", "quadrupole_coupling_size_MHz": 2.2, "highest_NQR_line_MHz": 0.659}, "Zn2": {"Vzz_1e21_V_per_m2": -5.11, "asymmetry": 0.04, "isotope": "67Zn", "quadrupole_coupling_size_MHz": 15.1, "highest_NQR_line_MHz": 4.52}, "In": {"Vzz_1e21_V_per_m2": -7.37, "asymmetry": 0.0, "Vzz_axis": "along c", "isotope": "115In", "quadrupole_coupling_size_MHz": 137, "highest_NQR_line_MHz": 22.9}}}, "ground_state": {"method": "r²SCAN", "program": "our DFT code", "energy_above_hull_meV_per_atom": 46, "magnetic_order": "none"}, "notes_on_the_results": {"notes": ["By Löwdin's projections, In's p orbital along the axis of Vzz holds 0.83 electrons, and the two across it 0.84 each on average. These counts move charge from anions to cations, so they compare only between sites with like neighbours, and to about 0.03 electron. In our tests an imbalance of under 0.2 electron followed the gradient poorly.", "The gradient at Pd1, Pd2 and Pd3 is what is left of large parts that cancel. In our repeats of gradients over 0.3 × 10²¹ V/m² that passed our other checks, our DFT code's and VASP's sizes differed by over a quarter at 3 of 36 sites of Pd and 12 of 55 of Pt.", "At La, Pd1, Pd2, Pd3, Zn1 and Zn2, a coarser mesh of k-points may change the gradient by up to a quarter, or by 0.04 × 10²¹ V/m² where it is small."]}, "run_times": {"this_property": ["Our DFT code, r²SCAN single point with electric field gradients, 2 runs (10 atoms): 12 s (968 k-points) and 27 s (1,960 k-points) on 16 vCPUs (AMD EPYC).", "Our DFT code, r²SCAN single point (10 atoms, 432 k-points): 41 s on 4 vCPUs (AMD EPYC).", "Together these used 13 vCPU-minutes."]}}